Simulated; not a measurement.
{"formula": "Ba4Sb4Se11", "space_group": "Pnnm", "property": "orbital make-up of the electronic states", "method": {"name": "r²SCAN+rVV10, with Löwdin's projections of the states", "program": "our DFT code", "known_error": "In our tests on 61 crystals, our DFT code and VASP agreed within 0.05 eV on a centre and 1 point on a share nine times in ten, but another choice of orbitals often changes a share by 10 to 60% of itself, and typically moves a centre by 0.1 eV, or by 0.3 for an early metal's d and 0.7 for a metal's p."}, "notes": ["Our DFT code projects the states on free atoms' orbitals, made orthogonal by Löwdin's method, and our own script averages over energy, so counts and shares are approximate.", "A shell's centre is the mean energy of the middle 80% of its filled states, over all its element's atoms, and its marks are the means around their 10% and 90% points. Its count includes its share of the bonds, so a formally empty shell has one too.", "Energies are from the valence-band top, and states are counted down to −17 eV. A shell may have gaps between its marks, so its centre is a mean and needn't be a level. Weight in a distant band can pull a mark far out, and the centre too.", "The shares of the highest filled and the lowest empty state are means over any states that are degenerate with them. Those within 0.3 eV can differ, since a flatter band nearby can outweigh that state.", "The rest of the states lies in shells that aren't named, such as most elements' outer s, or in no orbital, as between the atoms. Most metals' empty p shells aren't projected on, so their neighbours' counts and shares take in part of that weight.", "The empty d shell of Ba is projected on for the shares, and not for the counts.", "The d shell of Ba is wide enough to take in part of the neighbours' states, so its weight in the filled states can be too high.", "These states are calculated without spin–orbit coupling, which would split Ba 5p, Sb 5p and Se 4p.", "The remaining notes are on the crystal's structure and ground state.", "The gap in r²SCAN+rVV10 is typically 20 to 30% too narrow, by our tests."], "values": {"filled_shells": {"Ba 5p": {"electrons_per_atom": 6.0, "centre_eV": -12.7, "lower_mark_eV": -13.3, "upper_mark_eV": -12.0}, "Sb 5s": {"electrons_per_atom": 1.8, "centre_eV": -8.52, "lower_mark_eV": -13.3, "upper_mark_eV": -1.8}, "Sb 5p": {"electrons_per_atom": 2.6, "centre_eV": null, "lower_mark_eV": null, "upper_mark_eV": -1.2}, "Se 4p": {"electrons_per_atom": 4.8, "centre_eV": -2.15, "lower_mark_eV": -5.0, "upper_mark_eV": -0.7}}, "shares_within_0.3_eV_of_the_valence_band_top_percent": {"Se 4p": 75, "Sb 5s": 11, "Sb 5p": 9, "Ba 5d": 3, "the rest": 3}, "shares_within_0.3_eV_of_the_conduction_band_bottom_percent": {"Sb 5p": 41, "Se 4p": 40, "Sb 5s": 5, "Ba 5d": 5, "the rest": 10}, "shares_of_the_highest_filled_state_percent": {"Se 4p": 75, "Sb 5s": 12, "Sb 5p": 8, "Ba 5d": 2, "the rest": 3}, "shares_of_the_lowest_empty_state_percent": {"Sb 5p": 40, "Se 4p": 37, "Sb 5s": 8, "Ba 5d": 6, "the rest": 9}}, "structure": {"cell": {"a": 8.901, "b": 28.017, "c": 9.232}, "sites": [["Ba", "8h", 0.0693, 0.2089, 0.2479], ["Ba", "8h", 0.1501, 0.5597, 0.2469], ["Sb", "4g", 0.0352, 0.9271, 0], ["Sb", "4g", 0.1365, 0.3388, 0], ["Sb", "4g", 0.3702, 0.8433, 0], ["Sb", "4g", 0.4178, 0.4361, 0], ["Se", "4e", 0, 0, 0.2991], ["Se", "4g", 0.1023, 0.4707, 0], ["Se", "4g", 0.1996, 0.1269, 0], ["Se", "4g", 0.2249, 0.765, 0], ["Se", "4g", 0.294, 0.2616, 0], ["Se", "4g", 0.3485, 0.6184, 0], ["Se", "4g", 0.3953, 0.9733, 0], ["Se", "8h", 0.0401, 0.6757, 0.2209], ["Se", "8h", 0.1795, 0.8838, 0.2052]], "relaxed_in": "r²SCAN+rVV10", "starting_structure": "a calculated one from the Materials Project"}, "ground_state": {"method": "r²SCAN+rVV10", "program": "our DFT code", "energy_above_hull_meV_per_atom": 0, "magnetic_order": "none"}, "notes_on_the_results": {"notes": ["Part of Sb 5p lies far down, among the s bands, which pull its lower mark down to −11.1 eV, and can pull its centre too, which comes out at −3.92 eV, so neither is given as a value.", "The highest energy at which Ba 5p holds most of the states is −12.35 eV, with no empty range between that and the next filled states."]}, "run_times": {"this_property": ["Our DFT code, r²SCAN+rVV10 single point with density of states, 2 runs (76 atoms, 3×3×3 k-mesh, 126-point k-mesh for the density of states): 25 to 35 min each on 16 vCPUs (Intel Xeon).", "Of these, the runs added for the analysis of the shells (methods run: r²SCAN+rVV10) used 9.2 vCPU-hours.", "Of these, the runs added for the analysis of the band edges (methods run: r²SCAN+rVV10) used 6.7 vCPU-hours.", "A calculation may also rest on runs that weren't added for it."]}}